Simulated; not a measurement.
{"formula": "Co2MnO6", "space_group": "P-1", "property": "magnetocrystalline anisotropy and orbital moments", "method": {"name": "r²SCAN with spin–orbit coupling, by second variation with a local stand-in for r²SCAN's exchange–correlation kernel in the spins' response", "program": "dft", "known_error": "Our tests hardly cover such a crystal, and so don't give its error."}, "notes": ["These values belong to the calculated collinear order, which may well not be the real one, and another order would have others.", "In the calculated order, spins are parallel out to 2.78 Å, and opposed in all of the Co–Co pairs at 2.81 Å and in none of the Co–Mn pairs at 2.82 Å. The real crystal's pattern can be another.", "Orbital moments are means over a site's atoms, within atomic spheres, in second variation, and positive where parallel to the atom's spin.", "The finest k-mesh has 800 points, with 107 empty bands and a smearing of 0.05 eV.", "An element's sites are numbered as they come in the structure.", "The remaining notes are on the crystal's structure and ground state.", "The crystal's structure is within 0.1 Å of space group C2/m.", "In our tests on oxides, the gap in r²SCAN with a U missed measured ones by 0.5 eV on average, and was about as often too wide as too narrow.", "r²SCAN+U+rVV10 can choose the wrong magnetic order, or give one to a crystal that really has none.", "With a U, an order of the d orbitals can distort a crystal far more than it really does."], "caution": "Some of these results are doubtful; see the notes after them.", "values": {"anisotropy_constant_MJ_per_m3": 0.23, "anisotropy_energy_meV_per_magnetic_atom": 0.043, "easy_axis": "[021]", "hard_axis": "[−0.14 −0.73 1]", "direction_is_clear_of_the_known_error": false, "orbital_moments_μB": {"spins along [021]": {"Co": 0.01, "Mn": -0.016, "O1": 0.001, "O2": 0.001}, "spins along [1 0 −0.09]": {"Co": 0.055, "Mn": -0.014, "O1": 0.002, "O2": 0.003}}}, "structure": {"cell": {"a": 2.832, "b": 5.481, "c": 6.119, "alpha": 79.43, "beta": 76.64, "gamma": 89.3}, "sites": [["Co", "2i", 0.3342, 0.6643, 0.3344], ["Mn", "1a", 0, 0, 0], ["O", "2i", 0.1601, 0.109, 0.6788], ["O", "2i", 0.1714, 0.5619, 0.6499], ["O", "2i", 0.4977, 0.7674, 0.0162]], "relaxed_in": "r²SCAN+U+rVV10 (U = 2.3 eV on Co and 1.7 eV on Mn)", "starting_structure": "a calculated one from the Alexandria database"}, "ground_state": {"method": "r²SCAN+U+rVV10", "program": "dft", "energy_above_hull_meV_per_atom": 164, "magnetic_order": "antiferromagnetic"}, "notes_on_the_results": {"notes": ["These values may be far off, even in sign, since it is an insulator whose Co has 3 of one spin's d orbitals, and 2 of the other's, over 80% full.", "Spin–orbit coupling is added to the collinear state by second variation. In r²SCAN the spin moments within atomic spheres are Co ±0.88, Mn ±2.50, O1 ±0.04, O2 ±0.06 μB. This calculation leaves out the U, so its moments and gap differ from the ground state's. The magnetic atoms are taken to be those of Co and Mn. Without spin–orbit coupling, and on a rough k-mesh, the gap is about 0.7 eV.", "The easiest direction comes out as [021]. Spins along [1 0 −0.09] cost 0.043 meV per magnetic atom more, and along [−0.14 −0.73 1], the hardest, 0.103. The barrier between the first two is K = 0.230 MJ/m³. K is less than semilocal functionals usually miss by in an insulator, so which direction is easier isn't settled.", "In meV per magnetic atom, the energy along [1 0 −0.09] less that along [021] is made of +0.0211 from spin–orbit coupling in second variation and +0.0224 from the dipolar fields of every atom's moment, an anion's too (without a sample's shape). Half the change in each element's spin–orbit energy is Co −0.0601, Mn +0.0647, O +0.0106. That splits what two elements cause together equally between them, and would add up to the first part if second order were exact.", "The elements' parts nearly cancel, so second variation may be far off a self-consistent result.", "The anisotropy is for 0 K, and includes the dipolar energy. We haven't tested the orbital moments against measurements. The anisotropy belongs to the distorted crystal, and can be quite different in space group C2/m, with which the relaxation began.", "The remaining notes are on the crystal's structure and ground state.", "The crystal's relaxation began in space group C2/m with 9 atoms in the primitive cell, and didn't keep that symmetry."]}, "run_times": {"this_property": ["r²SCAN single point with force-theorem magnetic anisotropy, 2 runs (18 atoms, spin-polarised): 37 s (60 k-points) and 1.9 min (100 k-points) on 16 vCPUs (AMD EPYC).", "r²SCAN single point with force-theorem magnetic anisotropy (18 atoms, 100 k-points, 800-point k-mesh for the non-self-consistent bands, spin-polarised): 2.6 min on 32 vCPUs (AMD EPYC).", "r²SCAN single point with force-theorem magnetic anisotropy, stopped by an error, 2 runs (18 atoms, 100 k-points, spin-polarised): 57 s and 4.6 min (800-point k-mesh for the non-self-consistent bands) on 16 vCPUs (AMD EPYC).", "pymatgen, Ewald sums of magnetic dipoles: 2 s on 4 vCPUs (AMD EPYC).", "Together these used 3.5 vCPU-hours."]}}